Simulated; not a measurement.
{"formula": "CaMgAg", "space_group": "C2/m", "property": "plasma frequency and Fermi velocity", "method": {"name": "r²SCAN", "program": "The DFT code and BoltzTraP2 26.3.1", "known_error": "In our tests on 28 metals, its plasma frequencies missed the measured ones by 13% in the median and were mostly too high, most of all in the magnets Fe and FeSn, at 1.7 and 2.6 times the measured."}, "notes": ["BoltzTraP2 interpolated the bands from 947 irreducible k-points. The sums over the Fermi surface are at 300 K, without spin–orbit coupling. The plasma frequency is Drude's, unscreened. All electrons are taken to have one mean free path λ, which isn't calculated. Correlations that make electrons heavier are left out."], "caution": "The crystal's structure or ground state is in some doubt; see the notes after the results.", "structure": {"cell": {"a": 11.003, "b": 4.306, "c": 7.712, "beta": 123.28}, "sites": [["Ca", "4i", 0.0719, 0, 0.3268], ["Mg", "4i", 0.3193, 0, 0.9211], ["Ag", "4i", 0.3575, 0, 0.32]], "relaxed_in": "r²SCAN", "starting_structure": "a guess, made by putting other elements into another crystal's structure, and relaxing or resizing it with learned potentials"}, "values": {"plasma_frequency_eV": 5.03, "rms_fermi_velocity_1e5_m_per_s": 6.92, "resistivity_times_mean_free_path_1e-16_ohm_m2": 14.6, "lowest_plasma_frequency_eV": 4.19, "highest_plasma_frequency_eV": 5.65, "resistivity_times_mean_free_path_along_best_axis_1e-16_ohm_m2": 12.3, "resistivity_times_mean_free_path_along_worst_axis_1e-16_ohm_m2": 19.2}, "ground_state": {"method": "r²SCAN", "program": "dft", "energy_above_hull_meV_per_atom": 29, "magnetic_order": "none"}, "notes_on_the_results": {"notes": ["The plasma frequency is 5.65 eV at 4° from the normal to the ab plane, 5.14 along b and 4.19 at 4° from a, with a root mean square of 5.03. On their own k-mesh, these sums have 0.51 states per eV and atom at the Fermi level.", "The resistivity times λ is 12.3 × 10⁻¹⁶ Ω m² at 3° from the normal to the ab plane, 13.9 along b and 19.2 at 3° from a, with a harmonic mean of 14.6.", "The remaining notes are on the crystal's structure and ground state.", "The crystal lies 29 meV per atom above another structure of this formula, one from OQMD in space group Pnma."]}, "run_times": {"this_property": ["r²SCAN single point with band energies (6 atoms, 288 k-points, bands at 128 k-points): 17 s on 4 vCPUs (Intel Xeon).", "r²SCAN single point with band energies, 4 runs (6 atoms, 288 k-points): from 15 s (bands at 357 k-points) to 18 s (bands at 947 k-points) on 16 vCPUs (Intel Xeon), summing to 66 s.", "BoltzTraP2, band interpolation and Boltzmann transport, 3 runs (6 atoms, 4 bands): from 9 s (128 irreducible k-points) to 13 s (947 irreducible k-points) on 4 vCPUs (AMD EPYC), summing to 31 s.", "Together these used 21 vCPU-minutes."]}}